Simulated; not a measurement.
{"fragment": "Al(N(CH3)2)F", "formula": "AlC2H6NF", "face": "NiAl(110)", "about": "Part of a network of reactions for the thermal atomic layer deposition of NiAl on itself. The slab was cut from the crystal at rev-vdW-DF2's lattice (a = 2.881 Å), and is 6.2 Å thick, with its lowest 50% of atoms held and Al and Ni outermost. In rev-vdW-DF2 it had the lowest surface energy of 8 endings of 5 low-index faces that aren't polar, each in its smallest cell, at chemical potentials midway between those of the film's equilibria with its two neighbouring solids. In rev-vdW-DF2's tests of this slab with Cl, CO and an adatom, a finer k-mesh than the energies' moved an energy of adsorption by up to 0.02 eV (1.2%), a wider cell (where the site was the same) by 0.01 eV (1.1%), and more held layers by 0.04 eV (2.9%), where the percentages are of those energies' mean size.", "method": "Plane-wave PAW DFT. rev-vdW-DF2 made the structures and vibrations, from starts that learned potentials proposed, and r²SCAN+rVV10, optB88-vdW and RPBE are single points on those structures. optB88-vdW is close kin to rev-vdW-DF2, so their agreement shows little, and RPBE has no dispersion, so it binds large fragments too weakly. A star marks what is adsorbed. Each fragment is alone in its cell on a clean face, where a film that grows is crowded and rough. Energies are electronic, with no zero-point energy unless they say so. The slab is Al32Ni32, with its lowest 32 atoms held, in a cell of 0.94 nm² by 25 Å, with a dipole correction. Its k-mesh is 2×2 shifted for structures and 3×3 for energies, which are extrapolated from a Gaussian smearing of 0.2 eV. Each energy had a search for lower electronic states. rev-vdW-DF2's also tested for a magnet, and the other methods have spin only where it found one. Free molecules and solids were relaxed in rev-vdW-DF2 too, in cells and meshes of their own, and each method has one cutoff for them and the slab. Atoms count as bonded within 1.22 times the sum of their covalent radii plus 0.1 Å, and hollows of different stacking aren't told apart. Wavenumbers are with the slab held still, so by the reduced mass the stretch of a bond to one of its atoms is too low, by up to about half where that atom is much the lighter.", "search": "The learned potential PET-MAD relaxed 112 starts, which were made by docking it at random sites. It then tried 96 changes to the lowest. Another learned potential relaxed 144 more starts. DFT relaxed 4 of the proposed structures.", "known_errors": ["Against 9 binding energies of H, O and small molecules on Ru, Rh and Ir, derived from measurements, the mean absolute error was 0.33 eV (29% of the mean size) in rev-vdW-DF2, 0.49 (43%) in r²SCAN+rVV10, 0.33 (29%) in optB88-vdW and 0.29 (25%) in RPBE. In rev-vdW-DF2, all of them were too strong. RPBE's error is mostly that of NH₃ and two alkanes, which it binds too weakly or not at all. In rev-vdW-DF2, 7 differences between them of over 0.2 eV (0.61 on average) were 25% off, and 100% had the right sign. So rev-vdW-DF2 missed our pass mark (0.2 eV and 25%, with differences under 50% off and 85% right in sign). Trends between faces are barely tested. No measured case had a halogen, a precursor or a large ligand, or was on Mo or a compound.", "In all 26 whole reactions that were checked against tabulated enthalpies (of metal halides, carbonyls and RuO₄), all four methods put the way from the gaseous precursor to the film too far uphill, by a mean 1.6 to 1.9 eV a molecule (47% to 57% of the mean size). Their spread doesn't show this error, and how it's shared among the steps is unknown.", "A random 75 early fragments were searched again, about three times as hard and from another seed. In rev-vdW-DF2 that found a state over 0.1 eV lower (3% of a mean formation energy) in 6 of them, by at most 0.8 eV. The larger ones among them had had about 50 to 65 starts on PET-MAD, where later ones have 112."], "formation_energy_eV": {"reaction": "Al(solid) + 2 CH4(g) + NH3(g) + HF(g) → Al(N(CH3)2)F* + 3 H2(g)", "rev-vdW-DF2": -1.51, "r²SCAN+rVV10": -1.49, "optB88-vdW": -1.78, "RPBE": -0.15, "range": "1.63 eV, 132% of their mean size (0.29 eV without RPBE)", "signs": "agree"}, "in_rev-vdW-DF2": {"bonded": "Al to 2 Al and 2 Ni; N to 1 Al", "bonds_to_the_slab_Å": {"Al1–Ni(s)": [2.44, 2.44], "Al1–Al(s)": [2.72, 2.85], "N6–Al(s)": [2.06]}, "own_bonds_Å": {"Al1–N6": 1.93, "C2–N6": 1.48, "N6–C7": 1.48, "Al1–F11": 1.68}, "bader_charge_e": 0.23, "bader_charges_e": {"Al1": 1.99, "C2": 0.29, "N6": -1.5, "C7": 0.29, "F11": -0.89}, "work_function_eV": {"clean": 4.89, "with_it": 4.63}, "d_band_centre_of_the_bonded_atoms_when_clean_eV": -1.53, "largest_move_of_a_slab_atom_Å": 0.3, "poses_and_their_eV_above_it_on_the_structures_mesh": [["Al to 2 Al and 2 Ni; N to 1 Al", 0.0], ["Al to 2 Al and 2 Ni; F to 1 Al", 0.36]], "structure_Å": "Al1 0.00 0.00 1.87; C2 -2.63 0.40 3.02; H3 -2.35 0.26 4.08; H4 -2.82 -0.59 2.58; H5 -3.56 0.99 2.96; N6 -1.53 1.09 2.30; C7 -1.23 2.35 3.02; H8 -0.35 2.85 2.58; H9 -1.01 2.14 4.08; H10 -2.09 3.05 2.95; F11 0.75 -0.54 3.26; Al(s) -1.79 1.27 0.26; Al(s) 1.73 -1.22 -0.05; Ni(s) 0.81 1.12 -0.15; Ni(s) -0.78 -1.13 -0.15"}, "run_times": ["a search for a fragment's poses with the learned potential PET-MAD (75 atoms): 577 s on 16 vCPUs (AMD EPYC).", "relaxations with a learned potential, and not DFT (75 atoms): 31 s on one shared H100.", "rev-vdW-DF2 relaxation of a slab, 5 runs (64 to 75 atoms): 23 to 141 s each on 16 vCPUs (AMD EPYC, Intel Xeon).", "rev-vdW-DF2 single point on a slab, with a search for lower electronic states, 3 runs (64 to 75 atoms): 12 to 238 s each on 16 vCPUs (AMD EPYC).", "r²SCAN+rVV10 single point on a slab, with a search for lower electronic states, 2 runs (64 to 75 atoms): 68 to 129 s each on 16 vCPUs (AMD EPYC).", "optB88-vdW single point on a slab, with a search for lower electronic states, 2 runs (64 to 75 atoms): 25 to 58 s each on 16 vCPUs (AMD EPYC).", "RPBE single point on a slab, with a search for lower electronic states, 2 runs (64 to 75 atoms): 17 to 38 s each on 16 vCPUs (AMD EPYC).", "rev-vdW-DF2 force constants of an adsorbate by finite differences in the DFT code, 2 runs (75 atoms): 408 to 422 s each on 16 vCPUs (AMD EPYC)."]}